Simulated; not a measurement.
{"formula": "SnSbP", "space_group": "Cm", "property": "Mössbauer parameters", "of": {"nucleus": "121Sb"}, "method": {"name": "r²SCAN+rVV10", "program": "dft", "known_error": "In our tests its isomer shifts missed 16 measured ones by 0.5 mm/s on average, and its quadrupole couplings missed 83 measured ones of various elements, three of them Sb's, by 10% in the median."}, "notes": ["The parameters are for atoms at rest. Velocities are for the γ ray of 37.13 keV. The coupling is eQVzz, for the ground level's tabulated quadrupole moment Q of −543 mb (Stone, IAEA, INDC(NDS)-0833, 2021). A site's number counts its element's sites in the structure's order.", "The isomer shift is against InSb, from the density at the nucleus by a straight line that is fitted to the measured shifts of 16 sites. In our tests that line put InSb itself at +0.47 mm/s, and not at zero. How well it ranks similar crystals hasn't been tested.", "Spin–orbit coupling is left out, which can move the gradients at and beside Sn and Sb. In our tests it moved some heavy elements' by next to nothing, and Bi's in Bi₂Se₃ by over half.", "Where the asymmetry is near 1, the signs and Vzz's axis say little."], "values": {"sites": {"Sb1": {"isomer_shift_mm_per_s": -2.84, "quadrupole_coupling_mm_per_s": 10.14, "Vzz_1e21_V_per_m2": -23.1, "asymmetry": 0.96, "Vzz_axis": "towards a neighbouring Sn"}, "Sb2": {"isomer_shift_mm_per_s": -1.71, "quadrupole_coupling_mm_per_s": -9.58, "Vzz_1e21_V_per_m2": 21.8, "asymmetry": 0.12, "Vzz_axis": "towards a neighbouring P"}}, "mean_isomer_shift_mm_per_s": -2.27}, "structure": {"cell": {"a": 14.104, "b": 4.371, "c": 5.285, "beta": 99}, "sites": [["Sn", "2a", 0, 0, 0], ["Sn", "2a", 0.2, 0, 0.7303], ["Sb", "2a", 0.3949, 0, 0.5957], ["Sb", "2a", 0.6002, 0, 0.3069], ["P", "2a", 0.7357, 0, 0.0364], ["P", "2a", 0.8671, 0, 0.3044]], "relaxed_in": "r²SCAN+rVV10", "starting_structure": "a calculated one from the Alexandria database"}, "ground_state": {"method": "r²SCAN+rVV10", "program": "dft", "energy_above_hull_meV_per_atom": 98, "magnetic_order": "none"}, "notes_on_the_results": {"notes": ["By Löwdin's projections, Sb1's valence shell holds 1.74 s and 3.09 p electrons, of which the p orbital along the axis of Vzz holds 1.18 electrons, and the two across it 0.95 each on average; Sb2's valence shell holds 1.69 s and 3.21 p electrons, of which the p orbital along the axis of Vzz holds 0.90 electrons, and the two across it 1.16 each on average. These counts move charge from anions to cations, so they compare only between sites with like neighbours, and to about 0.03 electron. In our tests such counts followed large changes of a gradient, but not always those of about 10%. In a few test crystals an s electron was worth about −19 mm/s of shift, and a p electron +1."]}, "run_times": {"this_property": ["r²SCAN+rVV10 single point with electric field gradients, 2 runs (6 atoms): 18 s (1,296 k-points) and 34 s (2,880 k-points) on 16 vCPUs (AMD EPYC).", "r²SCAN+rVV10 single point (6 atoms, 576 k-points): 18 s on 16 vCPUs (AMD EPYC).", "Together these used 19 vCPU-minutes."]}}